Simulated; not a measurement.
{"formula": "Ba3CoSb2O9", "space_group": "P-3m1", "property": "Bader charges", "method": {"name": "r²SCAN+U (U = 2.3 eV on Co), with Bader's analysis of the density", "program": "our DFT code", "known_error": "In our tests on over 100 crystals, our DFT code's and VASP's mean charges of an element differed by 0.01 e in the median, and by about 0.3 e at most, in perchlorates, where our DFT code's match a calculation with all the electrons."}, "notes": ["A Bader charge is not an oxidation state: in a salt it's usually smaller, and in an alloy it also counts how the atoms share the space.", "Our own script averages the atoms' charges, and gives any maximum of the density on a bond between two like atoms of a non-metal or metalloid to those atoms.", "The values leave out spin–orbit coupling.", "The remaining notes are on the crystal's structure and ground state.", "In our tests on oxides, the gap in r²SCAN with a U missed measured ones by 0.5 eV on average, and was about as often too wide as too narrow.", "r²SCAN+U can choose the wrong magnetic order, or give one to a crystal that really has none."], "structure": {"cell": {"a": 5.777, "c": 7.121}, "sites": [["Ba", "1a", 0, 0, 0], ["Ba", "2d", "1/3", "2/3", 0.3447], ["Co", "1b", 0, 0, 0.5], ["Sb", "2d", "1/3", "2/3", 0.8283], ["O", "3e", 0.5, 0, 0], ["O", "6i", 0.1708, 0.8292, 0.6779]], "relaxed_in": "r²SCAN+U (U = 2.3 eV on Co)", "starting_structure": "a calculated one from the Alexandria database"}, "values": {"mean_charges_e": {"Ba": 1.59, "Co": 1.46, "Sb": 3.01, "O": -1.36}, "mean_basin_volumes_Å3": {"Ba": 21.3, "Co": 9.1, "Sb": 8.9, "O": 12.8}}, "ground_state": {"method": "r²SCAN+U", "program": "our DFT code", "energy_above_hull_meV_per_atom": 0, "magnetic_order": "antiferromagnetic"}, "run_times": {"this_property": ["Our DFT code, r²SCAN+U single point with Bader charges (30 atoms, 144 k-points, spin-polarised): 94 s on 16 vCPUs (AMD EPYC)."]}}